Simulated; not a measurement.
{"formula": "GdPdIn", "space_group": "P-62m", "property": "Bader charges", "method": {"name": "r²SCAN, with Bader's analysis of the density", "program": "our DFT code", "known_error": "In our tests on over 100 crystals, our DFT code's and VASP's mean charges of an element differed by 0.01 e in the median, and by about 0.3 e at most, in perchlorates, where our DFT code's match a calculation with all the electrons."}, "notes": ["Sites are numbered by element in the order of the structure's list, and are given only where an element's atoms differ by 0.05 e or more.", "A Bader charge is not an oxidation state: in a salt it's usually smaller, and in an alloy it also counts how the atoms share the space.", "Our own script averages the atoms' charges, and gives any maximum of the density on a bond between two like atoms of a non-metal or metalloid to those atoms.", "Electrons between the atoms, as in an electride, count as an atom's unless the density has a maximum there.", "The remaining notes are on the crystal's structure and ground state.", "r²SCAN can choose the wrong magnetic order in a metal."], "structure": {"cell": {"a": 7.685, "c": 3.906}, "sites": [["Gd", "3f", 0.4095, 0, 0], ["Pd", "1a", 0, 0, 0], ["Pd", "2d", "1/3", "2/3", 0.5], ["In", "3g", 0.7441, 0, 0.5]], "relaxed_in": "r²SCAN", "starting_structure": "a calculated one from the Materials Project"}, "values": {"mean_charges_e": {"Gd": 1.53, "Pd": -1.33, "In": -0.19}, "charges_of_unlike_sites_e": {"Pd1": -1.14, "Pd2": -1.43}, "mean_basin_volumes_Å3": {"Gd": 18.4, "Pd": 24.7, "In": 23.5}}, "ground_state": {"method": "r²SCAN", "program": "our DFT code", "energy_above_hull_meV_per_atom": 0, "magnetic_order": "ferromagnetic"}, "run_times": {"this_property": ["Our DFT code, r²SCAN single point with Bader charges (9 atoms, 637 k-points, spin-polarised): 3.6 min on 4 vCPUs (AMD EPYC)."]}}